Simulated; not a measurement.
{"formula": "CaNiSn4", "space_group": "Cmcm", "property": "relaxed structure and formation energy", "method": {"name": "r²SCAN", "program": "dft", "known_error": "On alloys and other crystals with few anions or none in our tests, it missed measured formation enthalpies by 0.05 eV per atom and volumes by 1.5% on average. Its competing phases and elements may have used any of our builds. Put on one zero, their energies agreed within 0.13 meV per atom in nine of ten, but about one magnetic run in fifty ended in another state."}, "notes": ["A learned potential took the relaxation's first steps, and DFT finished it. No distortion of lower symmetry was looked for, except any that an order of spins or orbitals brings, so the crystal may be unstable against one.", "The values with spin–orbit coupling rest on a further run, with no atom moved. All the others leave it out.", "The hull is built from a list of measured and predicted phases of these elements, in the same method. Most of those were relaxed by a learned potential and then loosely by DFT, which in a few left the potential's cell as it was.", "In our tests the cohesive energies of 22 transition metals missed by 0.4 eV per atom on average, and a compound carries its elements' errors in proportion.", "The states at the Fermi level are averaged over about 0.1 eV.", "A label such as Sn1 counts that element's sites, in the structure's order.", "The formation energy is relative to fcc Ca, ferromagnetic fcc Ni and grey Sn.", "Our list of phases has no other structure of this formula, so none was compared.", "r²SCAN puts grey tin, the reference for Sn, about 0.1 eV per atom too far below white tin, the metal (against the real difference in Mehl et al., arXiv:2010.07168). So a metal's formation energy can be about 0.1 eV too high for each Sn atom, as our fit to measured intermetallics also finds, with a wide scatter. That changes its energy above the hull only where elemental Sn is a competing phase."], "caution": "Some of these results are doubtful; see the notes after them.", "values": {"formation_energy_eV_per_atom": -0.284, "energy_above_hull_meV_per_atom": 62, "cohesive_energy_eV_per_atom": 3.58, "band_gap_eV": 0.0, "states_at_fermi_level_per_eV_per_atom": 0.42, "unenhanced_sommerfeld_coefficient_mJ_per_K2_per_mol_of_atoms": 0.98, "density_g_per_cm3": 6.63, "volume_Å3_per_atom": 23.95, "magnetic_order": "none", "formation_energy_with_spin_orbit_eV_per_atom": -0.283, "band_gap_with_spin_orbit_eV": 0.0, "states_at_fermi_level_with_spin_orbit_per_eV_per_atom": 0.41, "dimensions_of_bonding": 3, "is_polar": false, "nearest_neighbours_Å": {"Ni–Sn": 2.57, "Sn–Sn": 3.08, "Ca–Sn": 3.19}, "neighbours": {"Ca": "11 Sn (10 at 3.19 to 3.41 and 1 at 3.82 Å) and 2 Ni at 3.76 Å", "Ni": "7 Sn (1 at 2.57, 4 at 2.64 and 2 at 2.78 Å)", "Sn1": "6 Sn (4 at 3.11 and 2 at 3.14 Å) and 4 Ca at 3.41 Å", "Sn2": "1 Ni at 2.57 Å, 4 Sn at 3.11 Å and 3 Ca (2 at 3.19 and 1 at 3.82 Å) [4 more Sn at 3.73 Å]", "Sn3": "3 Ni (2 at 2.64 and 1 at 2.78 Å), 4 Sn (2 at 3.08, 1 at 3.11 and 1 at 3.18 Å) and 2 Ca at 3.38 Å"}, "lowest_mixture_of_other_formulas": [{"formula": "CaNiSn3", "space_group": "Cmmm", "share_of_atoms": 0.833, "formation_energy_eV_per_atom": -0.416, "structure_is_from": "Alexandria"}, {"formula": "Sn", "share_of_atoms": 0.167}], "energy_above_that_mixture_meV_per_atom": 62}, "structure": {"cell": {"a": 4.224, "b": 21.64, "c": 6.29}, "sites": [["Ca", "4c", 0, 0.3999, 0.25], ["Ni", "4c", 0, 0.6952, 0.25], ["Sn", "4a", 0, 0, 0], ["Sn", "4c", 0, 0.5765, 0.25], ["Sn", "8f", 0, 0.1983, -0.0026]], "relaxed_in": "r²SCAN", "before_relaxation": {"source": "a calculated one from the Alexandria database", "space_group": "Cmcm", "cell": {"a": 4.416, "b": 18.936, "c": 7.018}, "sites": [["Ca", "4c", 0, 0.3838, 0.25], ["Ni", "4c", 0, 0.7115, 0.25], ["Sn", "4a", 0, 0, 0], ["Sn", "4c", 0, 0.5744, 0.25], ["Sn", "8f", 0, 0.1912, 0.0313]]}}, "notes_on_the_results": {"notes": ["The crystal's relaxation moved far from the starting structure.", "No lower state came from starting with parallel or opposed spins."]}, "run_times": {"relaxation_and_ground_state": ["The learned potential PET-OMat, first guess at the structure, which DFT may not use (12 atoms): 10 s on 4 vCPUs (AMD EPYC).", "r²SCAN single point, 7 runs (12 atoms): from 17 s (36 k-points, spin-polarised) to 2.0 min (120 k-points, spin-polarised, light settings) on 4 vCPUs, summing to 6.7 min.", "r²SCAN single point, 5 runs: from 15 s to 41 s (both of those: 24 atoms, 60 k-points, spin-polarised, light settings) on 16 vCPUs, summing to 1.9 min.", "r²SCAN relaxation, 2 runs (12 atoms): 19 s (160 k-points, 7 steps) and 44 s (360 k-points, 11 steps) on 16 vCPUs.", "r²SCAN single point with band energies (12 atoms, 160 k-points, bands at 186 k-points): 43 s on 16 vCPUs (Intel Xeon).", "r²SCAN single point with density of states (12 atoms, 100 k-points, 800-point k-mesh for the density of states): 21 s on 16 vCPUs (Intel Xeon).", "r²SCAN+SOC single point with density of states (12 atoms, 100 k-points, 800-point k-mesh for the density of states): 81 s on 16 vCPUs (Intel Xeon).", "Together these used 1.9 vCPU-hours."]}}